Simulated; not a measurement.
{"formula": "Mg3Ag4Ga", "space_group": "R-3m", "property": "electric field gradients and quadrupole couplings", "method": {"name": "r²SCAN", "program": "dft", "known_error": "In our tests on 74 crystals, 83 quadrupole couplings of various elements lay typically 10% from the measured ones, and within 25% four times in five, though small ones can be far off."}, "notes": ["The gradients are for atoms at rest. Vzz is the tensor's principal value of largest size. A coupling is the size of eQVzz/h, for the isotope's tabulated quadrupole moment Q (Stone, IAEA, INDC(NDS)-0833, 2021). A site's number counts its element's sites in the structure's order."], "caution": "Some of these results are doubtful; see the notes after them.", "values": {"sites": {"Mg1": {"Vzz_1e21_V_per_m2": -0.24, "asymmetry": 0.0, "isotope": "25Mg", "quadrupole_coupling_size_MHz": 1.18, "highest_NQR_line_MHz": 0.354}, "Mg2": {"Vzz_1e21_V_per_m2": 0.05, "asymmetry": 0.0, "isotope": "25Mg", "quadrupole_coupling_size_MHz": 0.263, "highest_NQR_line_MHz": 0.079}, "Ag1": {"Vzz_1e21_V_per_m2": null}, "Ag2": {"Vzz_1e21_V_per_m2": -1.28, "asymmetry": 0.0}, "Ga": {"Vzz_1e21_V_per_m2": 0.67, "asymmetry": 0.0, "Vzz_axis": "along c (towards a neighbouring Ag)", "isotope": "69Ga", "quadrupole_coupling_size_MHz": 2.78, "highest_NQR_line_MHz": 1.39}}}, "structure": {"cell": {"a": 4.618, "c": 22.724}, "sites": [["Mg", "3a", 0, 0, 0], ["Mg", "6c", 0, 0, 0.2498], ["Ag", "6c", 0, 0, 0.1259], ["Ag", "6c", 0, 0, 0.3769], ["Ga", "3b", 0, 0, 0.5]], "relaxed_in": "r²SCAN", "starting_structure": "a calculated one, made by putting other elements into a structure from the Materials Project or the Crystallography Open Database and relaxing it with the learned potential PET-OMat"}, "ground_state": {"method": "r²SCAN", "program": "dft", "energy_above_hull_meV_per_atom": 8, "magnetic_order": "none"}, "notes_on_the_results": {"notes": ["In 10²¹ V/m², Vzz comes out as +0.54 (asymmetry 0.00) at Ag1. That isn't given as a value, since it changes much with the k-points.", "At Ga, a coarser mesh of k-points changes the gradient by 20%.", "By Löwdin's projections, Ga's p orbital along the axis of Vzz holds 1.07 electrons, and the two across it 1.10 each on average. These counts move charge from anions to cations, so they compare only between sites with like neighbours, and to about 0.03 electron. In our tests an imbalance of under 0.2 electron followed the gradient poorly.", "At Mg1, Mg2 and Ag2, a coarser mesh of k-points may change the gradient by up to a quarter, or by 0.04 × 10²¹ V/m² where it is small."]}, "run_times": {"this_property": ["r²SCAN single point with electric field gradients (8 atoms, 2,916 k-points): 12 s on 16 vCPUs (AMD EPYC).", "r²SCAN single point with electric field gradients (8 atoms, 1,372 k-points): 14 s on 4 vCPUs (AMD EPYC).", "r²SCAN single point (8 atoms, 784 k-points): 13 s on 4 vCPUs (AMD EPYC).", "Together these used 5.0 vCPU-minutes."]}}